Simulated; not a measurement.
{"formula": "LaScGa2", "space_group": "P4/mmm", "property": "relaxed structure and formation energy", "method": {"name": "r²SCAN", "program": "dft", "known_error": "On alloys and other crystals with few anions or none in our tests, it missed measured formation enthalpies by 0.05 eV per atom and volumes by 1.5% on average. Its competing phases and elements may have used any of our builds. Put on one zero, their energies agreed within 0.13 meV per atom in nine of ten, but about one magnetic run in fifty ended in another state."}, "notes": ["A learned potential took the relaxation's first steps, and DFT finished it. No distortion of lower symmetry was looked for, except any that an order of spins or orbitals brings, so the crystal may be unstable against one.", "The hull is built from a list of measured and predicted phases of these elements, in the same method. Most of those were relaxed by a learned potential and then loosely by DFT, which in a few left the potential's cell as it was.", "In our tests the cohesive energies of 22 transition metals missed by 0.4 eV per atom on average, and a compound carries its elements' errors in proportion.", "The states at the Fermi level are averaged over about 0.1 eV.", "The formation energy is relative to double hcp La, hcp Sc (ferromagnetic in r²SCAN, unlike the real metal; the moments lower that metal by about 40 meV per Sc atom) and α-Ga.", "Our list of phases has no other structure of this formula, so none was compared."], "structure": {"cell": {"a": 3.551, "c": 7.118}, "sites": [["La", "1a", 0, 0, 0], ["Sc", "1b", 0, 0, 0.5], ["Ga", "2h", 0.5, 0.5, 0.295]], "relaxed_in": "r²SCAN", "before_relaxation": {"source": "a calculated one from the Alexandria database", "space_group": "P4/mmm", "cell": {"a": 3.553, "c": 7.168}, "sites": [["La", "1a", 0, 0, 0], ["Sc", "1b", 0, 0, 0.5], ["Ga", "2h", 0.5, 0.5, 0.2907]]}}, "values": {"formation_energy_eV_per_atom": -0.637, "energy_above_hull_meV_per_atom": 68, "cohesive_energy_eV_per_atom": 4.05, "band_gap_eV": 0.0, "states_at_fermi_level_per_eV_per_atom": 0.55, "unenhanced_sommerfeld_coefficient_mJ_per_K2_per_mol_of_atoms": 1.29, "density_g_per_cm3": 5.98, "volume_Å3_per_atom": 22.44, "magnetic_order": "none", "dimensions_of_bonding": 3, "is_polar": false, "nearest_neighbours_Å": {"Sc–Ga": 2.9, "La–Ga": 3.27}, "neighbours": {"La": "8 Ga at 3.27 Å, 4 La at 3.55 Å and 2 Sc at 3.56 Å", "Sc": "8 Ga at 2.90 Å, 4 Sc at 3.55 Å and 2 La at 3.56 Å", "Ga": "4 Sc at 2.90 Å, 1 Ga at 2.92 Å and 4 La at 3.27 Å"}, "lowest_mixture_of_other_formulas": [{"formula": "La2Sc3Ga4", "space_group": "P2_1/c", "share_of_atoms": 0.75, "formation_energy_eV_per_atom": -0.666, "structure_is_from": "Alexandria"}, {"formula": "LaGa2", "space_group": "P6/mmm", "share_of_atoms": 0.25, "formation_energy_eV_per_atom": -0.819, "structure_is_from": "the Materials Project"}], "energy_above_that_mixture_meV_per_atom": 68}, "notes_on_the_results": {"notes": ["No lower state came from starting with parallel or opposed spins."]}, "run_times": {"relaxation_and_ground_state": ["The learned potential PET-MAD, first guess at the structure, which DFT may not use (4 atoms): 10 s on 4 vCPUs (AMD EPYC).", "r²SCAN single point, 11 runs: from 4 s (4 atoms, 384 k-points, light settings) to 19 s (8 atoms, 192 k-points, spin-polarised, light settings) on 4 vCPUs, summing to 1.8 min.", "r²SCAN relaxation (4 atoms, 432 k-points, 5 steps): 8 s on 4 vCPUs (AMD EPYC).", "r²SCAN relaxation (4 atoms, 2,366 k-points, 5 steps): 18 s on 16 vCPUs (AMD EPYC).", "r²SCAN single point with band energies (4 atoms, 486 k-points, bands at 234 k-points): 10 s on 4 vCPUs (Intel Xeon).", "Together these used 14 vCPU-minutes."]}}